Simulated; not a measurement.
{"formula": "Hf6CoAs2", "space_group": "P-62m", "property": "optical response and colour of a metal", "method": {"name": "r²SCAN", "program": "dft", "known_error": "In our tests on 21 metals, its reflectance near 633 nm missed the measured one by 4 percentage points in the median, but by 19 to 28 in copper, TiN and AuAl₂, and in an earlier test by 38 in VN."}, "notes": ["The spectrum is that of independent particles, without local fields or spin–orbit coupling. The free electrons' damping isn't calculated, but taken as 0.1 eV. The transitions between bands are smeared by 0.1 eV, and their lifetimes, which would smooth peaks and dips, are left out.", "A reflectance is a flat surface's at normal incidence, and the colour is that of its mirror reflection in daylight. They and ε are means over polarisations. The film is free-standing and has that mean ε, and the sunlight is AM1.5G. The sphere is far smaller than the wavelength, and a value for a range is a mean over photon energy. The dip is the lowest clear local minimum from 390 to 750 nm, and its place is only rough.", "The lowest plasmon is taken as the first energy at which ε₁ rises through zero with an ε₂ under 2, or under 5 if that zero is sharp. The strongest peak of energy loss can lie far higher. Over 8 eV ε₁ often grazes zero, so the plasmon can be many eV wide, and another zero could have counted. Its energy hasn't been tested against measurement.", "The remaining notes are on the crystal's structure and ground state.", "r²SCAN puts the magnetic metals Cr, Fe and Co too low in energy beside many of their compounds, so one that has been made can seem unstable, most of all where that element is among its competing phases."], "structure": {"cell": {"a": 7.43, "c": 3.503}, "sites": [["Hf", "3f", 0.409, 0, 0], ["Hf", "3g", 0.7538, 0, 0.5], ["Co", "1a", 0, 0, 0], ["As", "2d", "1/3", "2/3", 0.5]], "relaxed_in": "r²SCAN", "starting_structure": "a calculated one from the Open Quantum Materials Database"}, "values": {"unscreened_plasma_energy_of_free_electrons_eV": 3.52, "least_unscreened_plasma_energy_over_polarisations_eV": 1.96, "polarisation_of_plasmon_and_onset": "along c", "lowest_plasmon_eV": 19.13, "interband_onset_eV": null, "reflectance_percent": {"450 nm": 47, "550 nm": 48, "633 nm": 57, "650 nm": 58}, "permittivity_at_633_nm": {"ε1": -1.0, "ε2": 23}, "dip_in_reflectance": {"wavelength_nm": 540, "reflectance_percent": 48}, "interband_ε2": {"0.5 eV": 49, "0.75 eV": 36, "1 eV": 23, "1.25 eV": 25, "1.5 eV": 29, "2 eV": 22, "3 eV": 16, "5 eV": 11}, "plasmonic_quality_−ε1/ε2_at_633_nm": 0.04, "colour_CIELAB": {"L*": 77, "a*": 3, "b*": 2, "C*": 4}, "sunlight_absorbed_by_an_opaque_piece_percent": 45, "daylight_through_a_10_nm_film_percent": 24, "width_of_hyperbolic_range_eV": 0.0, "absorption_of_a_small_sphere_in_water_um2_per_um3": {"400 to 700 nm": 14, "700 to 1350 nm": 4.3}, "mean_interband_ε2_from_800_to_2500_nm": 30}, "ground_state": {"method": "r²SCAN", "program": "dft", "energy_above_hull_meV_per_atom": 3, "magnetic_order": "none"}, "notes_on_the_results": {"notes": ["The free electrons' plasma energy is 3.52 eV (2.0 across c and 5.4 along c). The plasmon is given for light polarised along c, where the crystal conducts best. That polarisation's ε₁ first rises through zero at 1.13 eV, but with an ε₂ of 20 that is too damped to count as a plasmon. The lowest zero that is sharp, or has little loss, is the plasmon at 19.13 eV.", "Up to 8 eV, the mean ε₂ of the transitions between bands has local peaks of 50 at 0.5 eV and 29 at 1.6 eV. For light polarised along c, the ε₂ of the transitions between bands is already over 1 at 0.3 eV, the lowest energy that is looked at, so no onset is given. A clear window, in which it stays under 1 just above the plasmon, is looked for only where the plasmon lies under 5 eV.", "At 633 nm, by axis, ε is 1.2 + 23i across c and −5.5 + 24i along c. Depending on the polarisation, it reflects 55% across c and 61% along c, a contrast of 6 points.", "The absorption of a small sphere of it in water has no strong, clear peak between 0.5 and 5 eV, but rises to 43 μm² per μm³ by 5 eV. The sphere's plasmon needs ε₁ near −3.5 and a small ε₂.", "From 1.77 eV to 2.82 eV, ε₁ is negative for one polarisation and positive for another, and that is the widest of several such stretches. But to count as hyperbolic it has to be larger in size than ε₂ in both, and no such range is 0.05 eV wide. Within that stretch it comes nearest at 2.50 eV, where ε is 5.0 + 19i across c and −4.7 + 18i along c."]}, "run_times": {"this_property": ["r²SCAN single point with independent-particle optics (9 atoms, 432 k-points, 189 bands, k·p interpolation between the k-points): 3.8 min on 4 vCPUs (Intel Xeon)."]}}